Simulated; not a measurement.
{"formula": "BaMnTeO6", "space_group": "P312", "property": "lattice thermal conductivity", "of": {"temperature_K": 600}, "method": {"name": "the phonons' Boltzmann equation with three-phonon, four-phonon and isotope scattering but none by spins, and wave-like tunnelling between branches, on forces from r²SCAN+U", "program": "The DFT code, phono3py 4.13 and FourPhonon 1.3, with our own scripts for the force constants", "known_error": "In our test of r²SCAN near 300 K on 44 crystals that are bonded in three dimensions, it lay typically 13% above single crystals' measured values and 50% above polycrystals', and one in ten was off by a factor of 2. None of those was a metal or a magnet, or held hydrogen."}, "notes": ["The crystal is taken as perfectly ordered, and any mixing of its elements on one kind of site, as in a solid solution, would usually lower the conductivity, and greatly if their masses differ widely.", "The conductivity is a mean over directions, for the perfect lattice as it is at 0 K, whether or not that survives to this temperature.", "The force constants were fitted to the forces in 78 randomly displaced supercells, with Born charges found by perturbation theory with PBEsol+U, on the crystal as relaxed in that, with a U of 3.9 eV on Mn.", "The strongest bonds set the cubic forces' share, which says little of a loosely held atom.", "The carriers' medians are weighted by the heat that each mode carries, and that of the free path needn't be the product of the other two. These medians follow whichever modes still carry the heat, so more scattering can raise them.", "The carriers' speed along a direction is only its part that way, and the figures that name no direction are of the mean.", "Branches are counted from the lowest at each wavevector.", "The phonons' mesh has 1,089 wavevectors, and a listed mode's share of the heat is that of all its equivalent wavevectors together. The modes nearest Γ also stand for the longer waves that the mesh misses, so their shares, and those of the lowest frequencies, depend on the mesh.", "Tunnelling between branches is in the conductivity, and is left out of the shares of the heat and of the medians.", "The heat capacity and the diffusivity too are the vibrations' alone.", "Wavevectors q are in the reciprocal axes of the conventional cell.", "The values leave out spin–orbit coupling.", "The remaining notes are on the crystal's structure and ground state.", "In our tests on oxides, the gap in r²SCAN with a U missed measured ones by 0.5 eV on average, and was about as often too wide as too narrow.", "r²SCAN+U can choose the wrong magnetic order, or give one to a crystal that really has none."], "values": {"conductivity_W_per_m_K": 4.0, "conductivity_by_axis_W_per_m_K": {"a": 4.8, "b": 4.8, "c": 2.3}, "isotopically_pure_conductivity_W_per_m_K": 4.0, "conductivity_in_100_nm_grains_W_per_m_K": 3.3, "conductivity_by_axis_within_one_100_nm_grain_W_per_m_K": {"a": 4.0, "b": 4.0, "c": 1.8}, "frequency_below_which_heat_is_carried_in_100_nm_grains_cm-1": {"50%": 84, "90%": 311}, "percent_of_heat_by_the_lowest_three_branches_in_100_nm_grains": 56, "lattice_thermal_diffusivity_mm2_per_s": 1.5, "isochoric_heat_capacity_MJ_per_m3_K": 2.59, "heat_carriers": {"median_free_path_nm": 11, "median_speed_km_per_s": 2.6, "median_lifetime_ps": 5.0, "percent_of_heat_capacity_that_carries_half_the_heat": 2.8}, "heat_carriers_along_the_best_direction": {"median_speed_km_per_s": 2.0, "median_lifetime_ps": 4.5, "percent_of_heat_capacity_that_carries_half_the_heat": 2.0}, "heat_carriers_along_the_worst_direction": {"median_speed_km_per_s": 1.9, "median_lifetime_ps": 7.0, "percent_of_heat_capacity_that_carries_half_the_heat": 0.53}, "frequency_below_which_heat_is_carried_cm-1": {"50%": 71, "90%": 274}, "percent_of_heat_by_frequency_cm-1": {"0 to 50": 30, "50 to 100": 36, "100 to 150": 9, "150 to 200": 10, "200 to 250": 3, "250 to 300": 3, "300 to 350": 5, "over 350": 4}, "percent_of_heat_by_branch": {"1": 17, "2": 21, "3": 25, "4": 4, "5": 4, "6": 9, "7 to 27": 19}, "modes_that_carry_the_most_heat": [{"branch": 3, "at": "q = (1/11, 0, 0)", "equivalent_wavevectors": 6, "frequency_cm-1": 43, "speed_km_per_s": 6.0, "lifetime_ps": 23, "percent_of_heat": 6.8}, {"branch": 2, "at": "q = (1/11, 0, 1/9)", "equivalent_wavevectors": 12, "frequency_cm-1": 28, "speed_km_per_s": 3.0, "lifetime_ps": 28, "percent_of_heat": 3.6}, {"branch": 3, "at": "q = (1/11, 0, 1/9)", "equivalent_wavevectors": 12, "frequency_cm-1": 50, "speed_km_per_s": 5.5, "lifetime_ps": 7.8, "percent_of_heat": 3.3}, {"branch": 3, "at": "q = (0, 0, 1/9)", "equivalent_wavevectors": 2, "frequency_cm-1": 31, "speed_km_per_s": 4.8, "lifetime_ps": 38, "percent_of_heat": 2.5}, {"branch": 1, "at": "q = (1/11, 0, 1/9)", "equivalent_wavevectors": 12, "frequency_cm-1": 27, "speed_km_per_s": 3.4, "lifetime_ps": 13, "percent_of_heat": 2.0}, {"branch": 3, "at": "q = (1/11, 1/11, 0)", "equivalent_wavevectors": 6, "frequency_cm-1": 69, "speed_km_per_s": 4.5, "lifetime_ps": 9.1, "percent_of_heat": 1.2}, {"branch": 2, "at": "q = (1/11, 0, 0)", "equivalent_wavevectors": 6, "frequency_cm-1": 25, "speed_km_per_s": 3.5, "lifetime_ps": 11, "percent_of_heat": 1.1}, {"branch": 2, "at": "q = (1/11, 1/11, 0)", "equivalent_wavevectors": 6, "frequency_cm-1": 39, "speed_km_per_s": 3.2, "lifetime_ps": 17, "percent_of_heat": 1.1}], "heat_capacity_weighted_anharmonic_linewidth_percent_of_frequency": 2.0, "cubic_forces_at_classical_thermal_displacements_percent_of_harmonic": 19, "four_phonon_percent_of_heat_carrying_phonons_scattering": 10, "tunnelling_percent_of_conductivity": 7}, "structure": {"cell": {"a": 5.115, "c": 5.824}, "sites": [["Ba", "1a", 0, 0, 0], ["Mn", "1d", "1/3", "2/3", 0.5], ["Te", "1f", "2/3", "1/3", 0.5], ["O", "6l", 0.0028, 0.386, 0.6854]], "relaxed_in": "r²SCAN+U (U = 1.7 eV on Mn)", "starting_structure": "a calculated one from the Alexandria database"}, "ground_state": {"method": "r²SCAN+U", "program": "dft", "energy_above_hull_meV_per_atom": 0, "magnetic_order": "antiferromagnetic"}, "notes_on_the_results": {"notes": ["The forces are those of the antiferromagnetic state that was calculated, at 0 K. Its spins then have less symmetry than the crystal, so the fit averages the force constants over their domains, and misses the harmonic forces by 0.7%. Heat that the spins carry is left out, and so is their scattering of phonons. That scattering would lower the lattice's part, above all where the spins are disordered. In our test at 300 K, MnF₂, MnO and MnTe, and NiO and Fe₂O₃ with a U, came out at 0.7 to 1.4 times their measured conductivities, but Cr₂O₃ at 3.4 times.", "The conductivity would be 11% higher without four-phonon scattering, and 1% lower in the relaxation-time approximation.", "Our own correction for the longest sound waves, which phono3py's mesh samples poorly, gives 8% of the conductivity.", "The grains' walls are taken to scatter every phonon. The conductivity in grains includes 0.26 W/(m K) of tunnelling, which was calculated again with the walls' scattering added to the modes' widths. The values by axis within one grain include tunnelling.", "Tunnelling isn't calculated again for the mean values without four-phonon scattering and with one isotope of each element, but is held at 0.26 W/(m K).", "By the fitted force constants, the lowest optical mode at Γ is 94 cm⁻¹, moving the atoms mostly perpendicular to c, with 67% of its kinetic energy on Ba, 15% on Te and 12% on O; and the lowest mode of the waves that double the cell, at L, is 52 cm⁻¹, moving the atoms mostly perpendicular to c, with 53% of its kinetic energy on Ba, 20% on O and 19% on Te. A mode can be low because its atoms are heavy, so these shares needn't show which atom is held most loosely.", "A separate calculation of its harmonic spectrum, by frozen waves, found no imaginary mode at its own wavevectors."]}, "run_times": {"this_property": ["Drawing of randomly displaced supercells: 2 s on 4 vCPUs (AMD EPYC).", "r²SCAN+U single point, 11 runs (spin-polarised): from 3 s (90 atoms, 4 k-points) to 4 s (90 atoms, 6 k-points) on one H100 GPU, summing to 39 s.", "r²SCAN+U single point, 50 runs (spin-polarised): from 8 s (54 atoms, 4 k-points) to 48 s (72 atoms, 6 k-points) on 16 vCPUs, summing to 20 min.", "r²SCAN+U single point, 21 runs (spin-polarised): from 20 s (54 atoms, 4 k-points) to 4.0 min (72 atoms, 4 k-points) on 4 vCPUs, summing to 19 min.", "PBEsol+U single point (18 atoms, 36 k-points, spin-polarised): 12 s on 4 vCPUs (AMD EPYC 9R45).", "PBEsol+U single point (18 atoms, 150 k-points, spin-polarised): 21 s on 16 vCPUs (AMD EPYC).", "PBEsol+U relaxation (18 atoms, 36 k-points, spin-polarised, 6 steps): 13 s on 16 vCPUs (AMD EPYC).", "PBEsol+U single point with band energies (18 atoms, 150 k-points, bands at 67 k-points, spin-polarised): 1.7 min on 4 vCPUs (Intel Xeon 6975P-C).", "PBEsol+U single point with band energies (18 atoms, 150 k-points, bands at 12 k-points, spin-polarised): 17 s on 16 vCPUs (AMD EPYC).", "PBEsol+U DFPT permittivity and Born charges with their ground state (18 atoms, 60 k-points, 144-point k-mesh for the field's response in a reduced basis, spin-polarised): 2.1 min on one H100 GPU.", "phono3py and FourPhonon, phonon Boltzmann transport with three-phonon scattering and randomly sampled four-phonon processes, after a fit of force constants to given forces (9 atoms, 1,089 three-phonon q-points): 3.3 min on 16 vCPUs (AMD EPYC).", "Together these used 7.7 vCPU-hours and 2.8 min of an H100."]}}